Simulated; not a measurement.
{"material": "P6₃/mmc Zr(10-10) on I4/mcm W₅Si₃(100)", "family": "joints between two conductors", "design": {"substrate": "W5Si3", "film": "Zr", "fit": 1}, "method": "One abrupt interface between two stoichiometric slabs in vacuum, at 0 K, with the film strained to the substrate. Indices are on the axes of each space group's standard setting. Each crystal was relaxed beforehand in r²SCAN+rVV10 in VASP. The learned potential PET-MAD ranked its faces and endings, and with D3 chose the arrangement, and but for magnetic metals and some other magnets set the film's thinning and inner displacements and each slab's far face, which DFT holds as they are. r²SCAN+rVV10 in our DFT code (PAW, 480 eV, dipole correction) relaxed up to 6 Å on each side of the interface, and the same atoms of each slab alone, for up to three pairs of endings. The values are those of the pair with the highest work of separation less the cost of its two cuts, which is the potential's less what the bare slabs gain in DFT.", "check_against_measurements": {"summary": "The works were compared with published values for 30 pairs. The 6 pairs of solid elements, whose values rest on estimated surface energies, were 0.27 J/m² off (root mean square), but the 24 of a metal on a carbide, nitride or boride, mostly measured as liquid drops and then raised by 28% (the median by which the solid metals' calculated surface energies exceed their liquids' measured surface tensions), were 1.3 J/m² too high on average, and their differences hardly beat predicting none (1.15 against 1.26 J/m²). The work functions of 41 faces, nearly all of elements, were 0.31 eV off, and 0.11 eV too low on average. Works between other compounds, and the distance, are unchecked. About a fifth of the library was added after this comparison: most of its magnets, ordered alloys and semimetals, every crystal of over 24 atoms, and those with Pr, Nd or a noble gas.", "properties": {"work of separation": {"bar": "missed, with an error in a change of 1.18 J/m², against a bar of 0.45 and 1.44 for predicting no change", "least_change_taken_as_resolved": "1.45 J/m²"}, "contact potential": {"bar": "missed, with an error in a change of 0.41 eV, against a bar of 0.30 and 0.82 for predicting no change", "least_change_taken_as_resolved": "0.45 eV"}}}, "warnings": ["Nothing tests how far the two crystals would react in time, or whether this interface could be grown. Other faces, endings or oxygen contents can give very different values."], "caution": "Some of these results are doubtful; see the notes after them.", "substrate": {"formula": "W5Si3", "space_group": "I4/mcm", "lattice_lengths_A": [9.595, 9.595, 4.925], "face": "(100)", "cells_in_the_ending": 1, "outer_planes_before_relaxing": "W₂, Si₂ at 1.0 Å, W₂ at 1.9 Å, W₂Si₂ at 2.7 Å", "on_the_relaxed_bare_face": "each element's outermost atom lies at a depth of 0.0 Å for W and 0.5 Å for Si", "bare_work_function_eV": 4.41}, "film": {"formula": "Zr", "space_group": "P6_3/mmc", "lattice_lengths_A": [3.236, 3.236, 5.14], "face": "(10-10)", "cells_in_the_ending": 1, "outer_planes_before_relaxing": "Zr, Zr at 0.9 Å, Zr at 2.8 Å", "note": "The lattice lengths are the unstrained crystal's, and the bare levels the strained film's.", "bare_work_function_eV": 3.65}, "fit": "3 cells of Zr(10-10) on 1 of W₅Si₃(100), with [0001] along [001], in 47.3 Å² and 78 atoms; the film is strained by −1.2% and −4.2% in the plane and +2.8% along its normal", "values": {"work_of_separation_J_per_m2": 3.57, "shortest_distance_across_A": 2.57, "contact_potential_eV": -0.75}, "standard_errors": {}, "definitions": {"work_of_separation_J_per_m2": "The energy to part the interface into two relaxed slabs, with the film still strained.", "shortest_distance_across_A": "The shortest distance between an atom of the substrate and one of the film.", "contact_potential_eV": "The film's work function less the substrate's, on the bare faces that join."}, "search": ["the learned potential PET-MAD, with D3's dispersion, relaxed 32 placings, and has a work of separation of 3.62 J/m² for this one", "W₅Si₃ ends, before relaxing and in one cell of its face, in W₂, Si₂ at 1.0 Å, W₂ at 1.9 Å, W₂Si₂ at 2.7 Å", "Zr ends, before relaxing and in one cell of its face, in Zr, Zr at 0.9 Å, Zr at 2.8 Å"], "other_endings": [], "bonding": "shortest distance across 2.57 Å (Zr–Si, the film's atom first); contacts within 1.17 times their covalent radii and 0.7 Å of both atoms' shortest: Zr–Si 14.8 per nm² at 2.57–3.27 Å, Zr–W 14.8 per nm² at 2.60–3.10 Å", "structure": {"cell_A": [[4.925, 0.0, 0.0], [0.0, 9.595, 0.0], [0.0, 0.0, 43.2]], "symbols": "W W Si Si W W W W Si Si W W Si Si W W W W Si Si W W W W Si Si W W Si Si W W W W Si Si W W W W Si Si W W Si Si W W Zr Zr Zr Zr Zr Zr Zr Zr Zr Zr Zr Zr Zr Zr Zr Zr Zr Zr Zr Zr Zr Zr Zr Zr Zr Zr Zr Zr Zr Zr", "substrate_atoms": 48, "positions_from_the_learned_potential_A": [[0.0, 4.18, 7.57], [2.47, 5.42, 7.57], [2.46, 2.99, 8.22], [0.01, 6.6, 8.22], [2.46, 7.38, 9.24], [0.0, 2.22, 9.24], [1.23, 4.8, 9.96], [3.7, 4.8, 9.96], [1.23, 0.0, 9.59], [3.69, 0.0, 9.6], [2.46, 2.12, 10.61], [0.0, 7.48, 10.6], [2.47, 6.44, 11.55], [0.0, 3.16, 11.55], [2.46, 8.93, 11.96], [4.92, 0.66, 11.96], [0.0, 5.54, 12.55], [2.46, 4.06, 12.55], [4.93, 7.99, 13.07], [2.46, 1.61, 13.07], [4.93, 2.65, 13.95], [2.46, 6.94, 13.95], [3.69, 0.0, 14.68], [1.23, 0.0, 14.68], [3.69, 4.8, 14.68], [1.23, 4.8, 14.68], [4.93, 6.94, 15.4], [2.46, 2.65, 15.4], [0.0, 1.6, 16.31], [2.46, 7.98, 16.28], [0.0, 4.06, 16.79], [2.46, 5.53, 16.8], [2.47, 0.68, 17.38], [4.92, 8.89, 17.39], [2.47, 3.14, 17.83], [0.0, 6.41, 17.82], [2.46, 7.47, 18.72], [4.92, 2.15, 18.79], [1.23, 4.76, 19.38], [3.7, 4.76, 19.38], [1.22, 0.02, 19.63], [3.71, 0.02, 19.64], [2.47, 2.15, 20.17], [0.0, 7.45, 20.12], [2.47, 6.39, 21.01], [0.0, 3.01, 21.28], [0.01, 5.58, 21.87], [2.46, 4.1, 21.89], [0.01, 1.32, 35.63], [2.48, 9.31, 34.57], [0.01, 9.32, 32.82], [2.47, 7.72, 31.73], [0.01, 1.33, 29.95], [2.48, 9.32, 28.88], [0.01, 9.33, 27.19], [2.47, 8.19, 25.69], [0.04, 0.72, 24.47], [2.45, 8.77, 21.94], [0.01, 4.52, 35.63], [2.48, 2.92, 34.57], [0.01, 2.93, 32.82], [2.47, 1.33, 31.73], [0.01, 4.53, 29.95], [2.48, 2.92, 28.88], [0.01, 3.02, 27.12], [2.48, 1.49, 26.22], [0.02, 3.84, 24.04], [2.52, 1.87, 23.23], [0.01, 7.72, 35.63], [2.48, 6.11, 34.57], [0.01, 6.13, 32.82], [2.47, 4.52, 31.73], [0.01, 7.73, 29.95], [2.48, 6.12, 28.88], [0.01, 6.23, 26.72], [2.47, 4.46, 26.1], [4.91, 7.65, 23.74], [2.47, 6.06, 23.73]], "relaxed_positions_A": [[0.0, 4.18, 7.57], [2.47, 5.42, 7.57], [2.46, 2.99, 8.22], [0.01, 6.6, 8.22], [2.46, 7.38, 9.24], [0.0, 2.22, 9.24], [1.23, 4.8, 9.96], [3.7, 4.8, 9.96], [1.23, 0.0, 9.59], [3.69, 0.0, 9.6], [2.46, 2.12, 10.61], [0.0, 7.48, 10.6], [2.47, 6.44, 11.55], [0.0, 3.16, 11.55], [2.46, 8.93, 11.96], [4.92, 0.66, 11.96], [0.0, 5.54, 12.55], [2.46, 4.06, 12.55], [4.93, 7.99, 13.07], [2.46, 1.61, 13.07], [4.93, 2.65, 13.95], [2.46, 6.94, 13.95], [3.69, 0.0, 14.68], [1.23, 0.0, 14.68], [3.69, 4.8, 14.68], [1.23, 4.8, 14.68], [4.93, 6.94, 15.4], [2.46, 2.65, 15.4], [0.0, 1.6, 16.31], [2.46, 7.98, 16.27], [-0.0, 4.05, 16.8], [2.46, 5.52, 16.82], [2.46, 0.66, 17.36], [4.93, 8.9, 17.37], [2.46, 3.13, 17.85], [-0.0, 6.41, 17.84], [2.46, 7.47, 18.71], [4.93, 2.17, 18.81], [1.22, 4.76, 19.42], [3.7, 4.76, 19.42], [1.22, 0.03, 19.64], [3.71, 0.03, 19.64], [2.47, 2.15, 20.19], [-0.0, 7.45, 20.16], [2.46, 6.4, 21.01], [-0.0, 3.01, 21.37], [-0.01, 5.63, 21.9], [2.46, 4.14, 21.93], [0.01, 1.63, 35.74], [2.47, 9.62, 34.69], [0.0, 9.63, 32.93], [2.47, 8.03, 31.85], [0.01, 1.64, 30.06], [2.47, 9.63, 29.0], [0.01, 9.66, 27.3], [2.47, 8.54, 25.63], [0.01, 0.85, 24.56], [2.48, 8.78, 21.98], [0.01, 4.83, 35.74], [2.47, 3.23, 34.69], [0.0, 3.24, 32.93], [2.47, 1.64, 31.85], [0.01, 4.84, 30.06], [2.47, 3.23, 29.0], [0.0, 3.34, 27.23], [2.45, 1.84, 26.26], [0.01, 3.93, 24.16], [2.49, 1.84, 23.14], [0.01, 8.03, 35.74], [2.47, 6.42, 34.69], [0.0, 6.44, 32.93], [2.47, 4.83, 31.85], [0.01, 8.04, 30.06], [2.47, 6.43, 29.0], [0.0, 6.56, 26.95], [2.47, 4.87, 26.25], [4.93, 7.59, 23.93], [2.46, 6.18, 23.69]], "largest_force_eV_per_A": 0.064}, "notes_on_the_results": {"warnings": ["The joined cell has rearranged, moving an atom of Zr in Zr by 1.5 Å, and another search could end elsewhere.", "In the joined cell, through much of the slab of Zr, some distances between neighbours have changed by about 0.5 Å beyond any strain, so it may no longer have the structure that is named."]}, "run_times": ["structure search with the learned potential PET-MAD and D3 (78 atoms): 219 s on 16 vCPUs (AMD EPYC).", "r²SCAN+rVV10 relaxation of a slab in our DFT code, 3 runs (30 to 78 atoms): 69 to 490 s each on 16 vCPUs (AMD EPYC, Intel Xeon).", "r²SCAN+rVV10 single point of a slab in our DFT code, 3 runs (30 to 78 atoms): 37 to 173 s each on 16 vCPUs (AMD EPYC, Intel Xeon)."]}